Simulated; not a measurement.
{"formula": "NbRhGe", "space_group": "P-6m2", "property": "plasma frequency and Fermi velocity", "method": {"name": "r²SCAN", "program": "The DFT code and BoltzTraP2 26.3.1", "known_error": "In our tests on 28 metals, its plasma frequencies missed the measured ones by 13% in the median and were mostly too high, most of all in the magnets Fe and FeSn, at 1.7 and 2.6 times the measured."}, "notes": ["BoltzTraP2 interpolated the bands from 324 irreducible k-points. The sums over the Fermi surface are at 300 K, without spin–orbit coupling. The plasma frequency is Drude's, unscreened. All electrons are taken to have one mean free path λ, which isn't calculated. Correlations that make electrons heavier are left out."], "caution": "The crystal's structure or ground state is in some doubt; see the notes after the results.", "values": {"plasma_frequency_eV": 3.0, "rms_fermi_velocity_1e5_m_per_s": 4.5, "resistivity_times_mean_free_path_1e-16_ohm_m2": 27.0, "lowest_plasma_frequency_eV": 1.99, "highest_plasma_frequency_eV": 3.39, "resistivity_times_mean_free_path_along_best_axis_1e-16_ohm_m2": 22.6, "resistivity_times_mean_free_path_along_worst_axis_1e-16_ohm_m2": 44.1}, "structure": {"cell": {"a": 4.291, "c": 2.873}, "sites": [["Nb", "1a", 0, 0, 0], ["Rh", "1d", "1/3", "2/3", 0.5], ["Ge", "1f", "2/3", "1/3", 0.5]], "relaxed_in": "r²SCAN", "starting_structure": "a calculated one from the Alexandria database"}, "ground_state": {"method": "r²SCAN", "program": "dft", "energy_above_hull_meV_per_atom": 77, "magnetic_order": "none"}, "notes_on_the_results": {"notes": ["The plasma frequency is 3.39 eV in the ab plane and 1.99 along c, with a root mean square of 3.00. On their own k-mesh, these sums have 0.26 states per eV and atom at the Fermi level.", "The resistivity times λ is 22.6 × 10⁻¹⁶ Ω m² in the ab plane and 44.1 along c, with a harmonic mean of 27.0.", "The remaining notes are on the crystal's structure and ground state.", "The crystal lies 77 meV per atom above another structure of this formula, one from the Materials Project in space group Pnma."]}, "run_times": {"this_property": ["r²SCAN single point with band energies, 3 runs (3 atoms, 1,134 k-points): from 9 s (bands at 144 k-points) to 15 s (bands at 320 k-points) on 4 vCPUs (Intel Xeon), summing to 34 s.", "BoltzTraP2, band interpolation and Boltzmann transport, 2 runs (3 atoms, 5 bands): 14 s (144 irreducible k-points) and 15 s (324 irreducible k-points) on 4 vCPUs (AMD EPYC).", "Together these used 4.2 vCPU-minutes."]}}